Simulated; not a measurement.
{"formula": "NbVP", "space_group": "P-62m", "property": "orbital make-up of the electronic states", "method": {"name": "r²SCAN, with Löwdin's projections of the states", "program": "our DFT code", "known_error": "In our tests on 61 crystals, our DFT code and VASP agreed within 0.05 eV on a centre and 1 point on a share nine times in ten, but another choice of orbitals often changes a share by 10 to 60% of itself, and typically moves a centre by 0.1 eV, or by 0.3 for an early metal's d and 0.7 for a metal's p."}, "notes": ["Our DFT code projects the states on free atoms' orbitals, made orthogonal by Löwdin's method, and our own script averages over energy, so counts and shares are approximate.", "A shell's centre is the mean energy of the middle 80% of its filled states, over all its element's atoms, and its marks are the means around their 10% and 90% points. Its count includes its share of the bonds, so a formally empty shell has one too.", "Energies are from the Fermi level, and states are counted down to −17 eV. A shell may have gaps between its marks, so its centre is a mean and needn't be a level. Weight in a distant band can pull a mark far out, and the centre too.", "Densities of states are of both spins, and are converged to about 5%, except beside narrow peaks and in dips. Those at the Fermi level are averaged over about 0.1 eV, so beside a steep edge they take in its tail.", "The rest of the states lies in shells that aren't named, such as most elements' outer s, or in no orbital, as between the atoms. Most metals' empty p shells aren't projected on, so their neighbours' counts and shares take in part of that weight."], "caution": "The crystal's structure or ground state is in some doubt; see the notes after the results.", "values": {"filled_shells": {"Nb 4d": {"electrons_per_atom": 4.4, "centre_eV": -3.02, "lower_mark_eV": -7.3, "upper_mark_eV": -0.8}, "V 3d": {"electrons_per_atom": 4.1, "centre_eV": -1.86, "lower_mark_eV": -5.3, "upper_mark_eV": -0.3}, "P 3p": {"electrons_per_atom": 3.6, "centre_eV": -5.11, "lower_mark_eV": -6.7, "upper_mark_eV": -3.2}}, "states_at_the_fermi_level_per_eV_per_atom": 0.38, "mean_states_per_eV_per_atom_in_ranges_from_the_fermi_level": {"−1.5 to 0 eV": 0.62, "−0.3 to 0 eV": 0.72, "0 to 0.3 eV": 0.4, "0 to 1.5 eV": 0.66}, "shares_at_the_fermi_level_percent": {"V 3d": 64, "Nb 4d": 25, "P 3p": 5, "the rest": 6}, "states_at_the_fermi_level_per_eV_per_atom_of_its_element": {"Nb 4d": 0.29, "V 3d": 0.73, "P 3p": 0.058}}, "structure": {"cell": {"a": 6.567, "c": 3.346}, "sites": [["Nb", "3f", 0.4061, 0, 0], ["V", "3g", 0.7476, 0, 0.5], ["P", "1a", 0, 0, 0], ["P", "2d", "1/3", "2/3", 0.5]], "relaxed_in": "r²SCAN", "starting_structure": "a calculated one from the Open Quantum Materials Database"}, "ground_state": {"method": "r²SCAN", "program": "our DFT code", "energy_above_hull_meV_per_atom": 32, "magnetic_order": "none"}, "notes_on_the_results": {"notes": ["Within 1.5 eV of the Fermi level the density of states, per eV and atom and averaged over about 0.1 eV, is highest (1.45) at −0.50 eV. It stays above half of that from −0.68 to −0.12 eV. Within 1.5 eV of the Fermi level it is lowest (0.24) at −1.30 eV.", "The remaining notes are on the crystal's structure and ground state.", "The crystal lies 32 meV per atom above another structure of this formula, one from the Materials Project in space group Pnma."]}, "run_times": {"this_property": ["Our DFT code, r²SCAN single point with density of states (9 atoms, 396 k-points, 2,880-point k-mesh for the density of states): 19 s on 16 vCPUs (Intel Xeon)."]}}